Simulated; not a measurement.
{"reaction": "BMe2(NHiPr) → BHMe2 + HN=CMe2", "what": "β-Hydride elimination from NHiPr in (isopropylamino)dimethylborane, in the gas", "ligands": {"Me": "methyl", "NHiPr": "isopropylamido"}, "about": "Each species is calculated as one uncharged molecule in vacuum, in its lowest form found, whatever its form in a real solid, liquid or vapour. Molecules are chosen to fill series, and some have never been made.", "series": ["β-Hydride elimination from NHiPr in MMe2(NHiPr), in the gas", "β-Hydride elimination from X in BMe2X, in the gas"], "method": {"program": "The DFT code, in Gaussian basis sets, with all electrons and scalar relativity (X2C).", "structures": "Shapes, conformers and spins were searched with the learned potential OrbMol-v2. The lowest few of each spin were then relaxed in PBE0-D3(BJ), which also gave the harmonic vibrations. That used x2c-TZVPPall on C and H, and the energies' basis on other atoms.", "energies": "Single points on those structures, each with a search for lower electronic states, in x2c-TZVPPall (quadruple zeta from K on) with added diffuse functions, and with no counterpoise correction. Open shells are unrestricted, and so is a singlet where that lowers it. Each species has the spin that is lowest in ωB97M-V, which is the main method. ωB97M(2) is a double hybrid.", "CCSD(T)": "On restricted Hartree–Fock orbitals, in x2c-TZVPPall, plus MP2's change on going to x2c-QZVPPall with added diffuse functions. Hf to Hg instead have cc-pwCVTZ-PP and cc-pwCVQZ-PP, with core potentials. The valence is correlated, with any shells just under it, and the rest is frozen. It isn't extrapolated to a complete basis.", "thermal_terms": "An ideal gas at 1 bar, of rigid rotors with PBE0-D3(BJ)'s unscaled harmonic vibrations. The entropy of modes under about 100 cm⁻¹ is damped by Grimme's formula. Only one conformer counts, so entropies and free energies of floppy molecules are rough. All the methods share these terms, and the spin–orbit shift.", "charges_and_bond_orders": "Intrinsic charges and spin populations come from the DFT code's own form of intrinsic atomic orbitals, and bond orders are Wiberg–Mayer indices in similar orbitals.", "spin_orbit_coupling": "Only degenerate radicals' first-order lowering is counted, from their PBE0 orbitals, or for a free atom from the DFT code's built-in PBE atom."}, "check_against_measurements": "This kind of step is unchecked, as the check had no such case. On 16 measured enthalpies of reductive elimination (of H2, CH4, SiH4 or a halogen, mostly from groups 13 and 14), ωB97M-V is off by a mean of 11 kJ/mol (3.7%), and passes the marks that were set beforehand.", "check_of_the_search": "Of 139 random reactions that were searched again, with 2.5 times the effort and other random starts, 0 of 263 species and 2 of 32 saddles came out over 4 kJ/mol lower. The largest fall in a barrier was 41 kJ/mol (13%). The reaction enthalpies moved by a mean of 0.1 kJ/mol (0.04%). That leaves out 1 whose repeat hadn't ended.", "products_less_reactants": {"enthalpy_at_298_K_kJ_per_mol": {"ωB97M-V": 215.1, "PBE0-D3(BJ)": 223.4, "r²SCAN-D4": 214.5, "ωB97M(2)": 217.8, "CCSD(T)": 215.6}, "agreement": "The 5 values agree on its sign. They span 9 kJ/mol, or 4% of ωB97M-V's.", "its_parts_kJ_per_mol": {"ωB97M-V electronic energy": 233.8, "spin–orbit shift": 0.0, "PBE0-D3(BJ) zero-point energy": -21.9, "heating to 298 K": 3.2}, "PBE0-D3(BJ)_entropy_at_298_K_J_per_mol_K": 184, "ωB97M-V_Gibbs_energy_at_1_bar_kJ_per_mol": {"298 K": 160, "500 K": 122, "700 K": 84}, "D3(BJ)_dispersion's_part_of_PBE0's_value_kJ_per_mol": 11.5}, "barrier": {"path": "One step, in the reactant's spin, in which a hydrogen moves from the ligand's β carbon to the centre, through a four-membered ring. No other mechanism was searched, and one may be faster.", "search": "It's the lowest found in 16 tries with the learned potential OrbMol-v2, refined in PBE0-D3(BJ). It was followed downhill to both sides in PBE0-D3(BJ) too.", "check_against_measurements": "This reaction counts as unchecked, as the check had too few cases like it. A check on 9 measured activation energies (of β-hydride elimination from alkyls of B, Al and Ga, and of the decay of SiH4, Si2H6 and GeH4) missed its marks, as only 5 gave a saddle in PBE0. With ωB97M-V added for such saddles, 9 of the same cases give one, and ωB97M-V is off by a mean of 10 kJ/mol (6.3%), and most on Si2H6, whose saddle lies under its products. Its changes between like molecules are 83% off, and too few are clear for a verdict.", "from_the_separate_reactants_to_the_saddle_without_tunnelling": {"enthalpy_at_298_K_kJ_per_mol": {"ωB97M-V": 216.8, "PBE0-D3(BJ)": 214.2, "r²SCAN-D4": 205.9, "ωB97M(2)": 219.8, "CCSD(T)": 220.2}, "agreement": "The 5 values agree on its sign. They span 14 kJ/mol, or 7% of ωB97M-V's.", "its_parts_kJ_per_mol": {"ωB97M-V electronic energy": 229.5, "spin–orbit shift": 0.0, "PBE0-D3(BJ) zero-point energy": -11.2, "heating to 298 K": -1.5}, "PBE0-D3(BJ)_entropy_at_298_K_J_per_mol_K": -9, "ωB97M-V_Gibbs_energy_at_1_bar_kJ_per_mol": {"298 K": 219, "500 K": 220, "700 K": 220}, "D3(BJ)_dispersion's_part_of_PBE0's_value_kJ_per_mol": -3.9}, "saddle_in_PBE0-D3(BJ)": {"imaginary_wavenumber_cm⁻¹": 199, "breaking": [{"bond": "C–H", "length_Å": 2.008, "order": 0.06}, {"bond": "B–N", "length_Å": 1.749, "order": 0.57}], "forming": [{"bond": "B–H", "length_Å": 1.246, "order": 0.82}], "moving_hydrogen's_intrinsic_charge_e": -0.02, "centre's_intrinsic_charge_e": 0.07, "atoms_Å": "B 0.000 0.000 0.000; C -0.963 -0.419 1.199; H -1.655 0.393 1.444; H -0.455 -0.700 2.124; H -1.564 -1.284 0.901; C -0.665 0.426 -1.399; H -1.364 1.260 -1.276; H 0.055 0.707 -2.175; H -1.235 -0.417 -1.797; C 2.981 0.745 -0.685; C 1.974 0.681 0.416; C 2.375 -0.048 1.652; N 0.902 1.434 0.437; H 2.513 1.010 -1.632; H 3.714 1.518 -0.432; H 3.517 -0.197 -0.792; H 0.867 -0.862 -0.238; H 2.761 -1.041 1.427; H 3.183 0.529 2.117; H 1.550 -0.109 2.355; H 0.857 2.018 -0.391"}}, "rates": {"method": "Transition-state theory for this one path, with no tunnelling or recrossing. It's capped where the step or its reverse would outrun the collisions of hard spheres 5 Å across. It's the forward rate alone, in the high-pressure limit, so a small molecule at a reactor's pressure can be far slower, and a surface far faster. The rates aren't checked against measurements, and an error of 10 kJ/mol changes one 8-fold at 300 °C. The methods share their entropies, whose error can be tenfold too, and isn't in the spread.", "200 °C": {"log10_of_the_rate_per_s": {"ωB97M-V": -11.2, "PBE0-D3(BJ)": -11.0, "r²SCAN-D4": -10.1, "ωB97M(2)": -11.6, "CCSD(T)": -11.6}, "spread_across_methods_in_powers_of_ten": 1.6, "in_ωB97M-V": {"set_by": "the saddle", "ΔH_kJ_per_mol": 216, "log10_of_the_prefactor_of_exp(−ΔH/RT)_per_s": 12.6}}, "300 °C": {"log10_of_the_rate_per_s": {"ωB97M-V": -6.9, "PBE0-D3(BJ)": -6.7, "r²SCAN-D4": -6.0, "ωB97M(2)": -7.2, "CCSD(T)": -7.3}, "spread_across_methods_in_powers_of_ten": 1.3, "in_ωB97M-V": {"set_by": "the saddle", "ΔH_kJ_per_mol": 216, "log10_of_the_prefactor_of_exp(−ΔH/RT)_per_s": 12.7}}, "400 °C": {"log10_of_the_rate_per_s": {"ωB97M-V": -3.9, "PBE0-D3(BJ)": -3.7, "r²SCAN-D4": -3.1, "ωB97M(2)": -4.1, "CCSD(T)": -4.2}, "spread_across_methods_in_powers_of_ten": 1.1, "in_ωB97M-V": {"set_by": "the saddle", "ΔH_kJ_per_mol": 216, "log10_of_the_prefactor_of_exp(−ΔH/RT)_per_s": 12.8}}}, "species": [{"species": "BMe2(NHiPr)", "name": "(isopropylamino)dimethylborane", "formula": "C5H14BN", "spin": "singlet", "starts_relaxed": {"by the learned potential": 32, "by DFT, until clearly higher": 2}, "in_PBE0-D3(BJ)": {"bonds_to_the_centre": [{"ligand": "Me", "count": 2, "distances_Å": {"B–C": 1.583}, "bond_order": 0.99, "relaxed_force_constant_N_per_m": 356, "ligand's_intrinsic_charge_e": -0.16}, {"ligand": "NHiPr", "count": 1, "distances_Å": {"B–N": 1.399}, "bond_order": 1.37, "relaxed_force_constant_N_per_m": 632, "ligand's_intrinsic_charge_e": -0.02}], "angles_degrees": {"C–B–C": [121], "C–B–N": [119, 121]}, "centre's_charge_e": {"intrinsic": 0.34, "Bader": 2.06}, "dipole_moment_D": 1.33, "highest_filled_level_eV": -7.3, "orbital_gap_eV": 7.06, "zero_point_energy_kJ_per_mol": 497.6, "entropy_at_298_K_J_per_mol_K": 401, "strongest_harmonic_infrared_bands_[cm⁻¹,km/mol]": [[644, 55], [1353, 71], [1380, 84], [1543, 217], [3121, 92]], "atoms_Å": "B 0.000 0.000 0.000; C -0.551 -1.396 0.504; H -1.610 -1.529 0.277; H -0.433 -1.510 1.587; H -0.012 -2.233 0.049; C -0.950 1.024 -0.733; H -1.800 1.281 -0.092; H -0.465 1.955 -1.036; H -1.385 0.566 -1.627; C 3.495 -0.758 -0.156; C 2.391 -0.420 0.835; C 2.940 0.317 2.048; N 1.341 0.348 0.197; H 3.096 -1.309 -1.007; H 3.963 0.156 -0.534; H 4.275 -1.360 0.315; H 1.935 -1.352 1.175; H 3.713 -0.270 2.548; H 3.387 1.269 1.747; H 2.146 0.529 2.765; H 1.656 1.246 -0.139"}}, {"species": "BHMe2", "name": "dimethylborane", "formula": "C2H7B", "spin": "singlet", "starts_relaxed": {"by the learned potential": 16, "by DFT, until clearly higher": 1}, "in_PBE0-D3(BJ)": {"bonds_to_the_centre": [{"ligand": "H", "count": 1, "distances_Å": {"B–H": 1.204}, "bond_order": 0.96, "relaxed_force_constant_N_per_m": 354, "ligand's_intrinsic_charge_e": 0.0}, {"ligand": "Me", "count": 2, "distances_Å": {"B–C": 1.557}, "bond_order": 1.06, "relaxed_force_constant_N_per_m": 380, "ligand's_intrinsic_charge_e": -0.13}], "angles_degrees": {"C–B–C": [123], "C–B–H": [118]}, "centre's_charge_e": {"intrinsic": 0.25, "Bader": 1.98}, "dipole_moment_D": 0.44, "highest_filled_level_eV": -8.64, "orbital_gap_eV": 8.03, "zero_point_energy_kJ_per_mol": 221.5, "entropy_at_298_K_J_per_mol_K": 289, "strongest_harmonic_infrared_bands_[cm⁻¹,km/mol]": [[982, 35], [1219, 42], [1331, 179], [2558, 161], [3132, 37]], "atoms_Å": "B 0.000 0.000 0.000; H 0.677 -0.490 -0.867; C 0.039 -0.641 1.418; H 0.971 -0.278 1.878; H 0.131 -1.729 1.409; H -0.776 -0.343 2.082; C -0.872 1.241 -0.353; H -1.757 0.836 -0.868; H -1.240 1.805 0.506; H -0.407 1.918 -1.073"}}, {"species": "HN=CMe2", "name": "2-propanimine", "formula": "C3H7N", "smiles": "CC(C)=N", "spin": "singlet"}], "run_times": ["search over shapes, conformers and spins, with the learned potential OrbMol-v2, 3 runs (10 to 21 atoms): 22 to 114 s each on 4 vCPUs (AMD EPYC).", "PBE0-D3(BJ) relaxations and vibrations, in the DFT code (21 atoms): 124 s on 8 vCPUs (AMD EPYC).", "single points in four functionals, with PBE0's charges and bond orders, in the DFT code, 2 runs (21 atoms): 86 to 90 s each on 8 vCPUs (AMD EPYC).", "PBE0-D3(BJ) relaxations and vibrations, in the DFT code, 2 runs (10 to 11 atoms): 12 to 34 s each on 4 vCPUs (AMD EPYC).", "single points in four functionals, with PBE0's charges and bond orders, in the DFT code, 2 runs (10 to 11 atoms): 27 to 56 s each on 4 vCPUs (AMD EPYC).", "CCSD(T) in a triple-zeta basis, and MP2 in a quadruple-zeta one, in the DFT code, 2 runs (21 atoms): 284 to 305 s each on 16 vCPUs (AMD EPYC).", "CCSD(T) in a triple-zeta basis, and MP2 in a quadruple-zeta one, in the DFT code, 2 runs (10 to 11 atoms): 8 to 25 s each on 8 vCPUs (AMD EPYC).", "search for the saddle point, with the learned potential OrbMol-v2 (21 atoms): 301 s on 4 vCPUs (AMD EPYC).", "PBE0-D3(BJ) saddle search and vibrations, in the DFT code (21 atoms): 257 s on 8 vCPUs (AMD EPYC)."]}